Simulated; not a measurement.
{"formula": "KVO3", "space_group": "Pbcm", "property": "refractive index and optical absorption", "method": {"name": "r²SCAN by independent particles, moved to HSE06's gap, without excitons, local fields, phonons or spin–orbit coupling", "program": "dft", "known_error": "In our tests on 54 crystals with direct gaps over 1.2 eV, it missed the refractive index measured below the gap by 3% on average, while Abbe numbers were about a quarter too high, and absorption near the edge was often only half the measured."}, "notes": ["The onsets share the error of HSE06's gap. In our tests on 35 oxides of early transition metals to which it gave over 4 eV, HSE06's gap was always wider than the measured one, mostly an edge of absorption, by 1.0 eV on average.", "Coordinates of k are in the reciprocal axes of the conventional cell.", "The remaining notes are on the crystal's structure and ground state.", "In a chromate or an alkali metal's vanadate, the gap in r²SCAN can be too wide, as four were by 15 to 23% in our tests."], "values": {"refractive_index_at_long_wavelengths": 1.87, "electronic_permittivity": 3.48, "refractive_index_at_589_nm": 1.91, "refractive_index_at_589_nm_by_polarisation": {"along a": 1.96, "along b": 1.97, "along c": 1.81}, "birefringence_at_long_wavelengths": 0.158, "birefringence_at_589_nm": 0.167, "abbe_number": 25, "onset_of_direct_absorption_at_1_per_μm_eV": 4.68, "onset_above_band_gap_eV": 0.02, "onset_of_direct_absorption_at_10_per_μm_eV": 4.79, "direct_absorption_at_589_nm_per_μm": 0, "efficiency_of_an_ideal_solar_cell_0.5_μm_thick_by_direct_absorption_percent": 0.0}, "measured": ["Measured: refractive index 1.901 (at 589 nm, greatest principal value).", "Measured: refractive index 1.72 (at 589 nm, least principal value).", "Measured: refractive index 1.842 (at 589 nm, middle principal value).", "Measured: size of the birefringence 0.142."], "structure": {"cell": {"a": 5.189, "b": 10.683, "c": 5.653}, "sites": [["K", "4d", 0.0616, 0.1041, 0.25], ["V", "4d", 0.4761, 0.8396, 0.25], ["O", "4c", 0.4126, 0.25, 0], ["O", "4d", 0.1594, 0.851, 0.25], ["O", "4d", 0.3932, 0.4787, 0.25]], "relaxed_in": "r²SCAN", "starting_structure": "a measured one from the Crystallography Open Database"}, "ground_state": {"method": "r²SCAN", "program": "dft", "energy_above_hull_meV_per_atom": 0, "magnetic_order": "none"}, "notes_on_the_results": {"notes": ["Every transition is moved up by 1.21 eV, which makes the least direct gap 4.66 eV, as in HSE06. That is also its band gap, to within 0.02 eV.", "The transition across r²SCAN's least direct gap, at the zone-boundary point k = (0.5, 0, 0), is weak: its Kane energy 2|p|²/m is 0.30 eV, as a mean over polarisations (0.00 along a, 0.91 along b and 0.00 along c). The first transition at that point whose mean Kane energy is 1 eV or more lies 1.14 eV higher.", "Some polarisation reaches 1 per μm at 4.66 eV, and at 4.75 eV all of them do, a spread of 0.10 eV. By axis, it is first reached at 4.75 eV along a, 4.66 eV along b and 4.69 eV along c.", "Up to 12 eV, the mean ε₂, smoothed, has 5 peaks, of which the lowest in energy and the most prominent are 4.8 at 5.9 eV, 3.6 at 7.3 eV, 3.4 at 7.9 eV and 5.8 at 9.3 eV."]}, "run_times": {"this_property": ["HSE06 single point with band energies (20 atoms, 18 k-points, bands at 7 k-points): 22 s on 16 vCPUs (AMD EPYC).", "r²SCAN single point with independent-particle optics, 2 runs (20 atoms, 60 k-points): 24 s (1 k-point for the optics, 53 empty bands) and 7.8 min (85 empty bands) on 4 vCPUs (AMD EPYC).", "Together these used 38 vCPU-minutes."]}}